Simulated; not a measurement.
{"formula": "YNiO3", "space_group": "Pnma", "property": "relaxed structure and formation energy", "method": {"name": "r²SCAN+U (U = 2.4 eV on Ni)", "program": "dft", "known_error": "On oxides and halides with a U in our tests, it missed measured formation enthalpies by 0.03 eV per atom and volumes by 1% on average. Its competing phases and elements may have used any of our builds. Put on one zero, their energies agreed within 0.13 meV per atom in nine of ten, but about one magnetic run in fifty ended in another state."}, "notes": ["The hull is built from a list of measured and predicted phases of these elements, in the same method. Most of those were relaxed by a learned potential and then loosely by DFT, which in a few left the potential's cell as it was.", "The energies of the metals with a U, and of O₂, F₂ and Cl₂, each have a shift that is fitted to measured formation enthalpies.", "The states at the Fermi level are averaged over about 0.1 eV.", "A label such as O1 counts that element's sites, in the structure's order.", "The formation energy is relative to hcp Y (ferromagnetic in r²SCAN, unlike the real metal; the moments lower that metal by about 40 meV per Y atom), Ni's fitted energy and O₂'s fitted energy.", "r²SCAN+U can choose the wrong magnetic order, or give one to a crystal that really has none."], "caution": "Some of these results are doubtful; see the notes after them.", "structure": {"cell": {"a": 5.532, "b": 7.405, "c": 5.182}, "sites": [["Y", "4c", 0.0742, 0.25, 0.4807], ["Ni", "4a", 0, 0, 0], ["O", "4c", 0.4717, 0.25, 0.5997], ["O", "8d", 0.1953, 0.5501, 0.6966]], "relaxed_in": "r²SCAN+U (U = 2.4 eV on Ni)", "before_relaxation": {"source": "a calculated one from the Materials Project", "space_group": "Pnma", "cell": {"a": 5.506, "b": 7.388, "c": 5.164}, "sites": [["Y", "4c", 0.073, 0.25, 0.481], ["Ni", "4a", 0, 0, 0], ["O", "4c", 0.4721, 0.25, 0.5986], ["O", "8d", 0.1969, 0.5497, 0.6957]]}}, "values": {"formation_energy_eV_per_atom": -2.508, "energy_above_hull_meV_per_atom": 0, "band_gap_eV": 0.0, "states_at_fermi_level_per_eV_per_atom": 0.12, "unenhanced_sommerfeld_coefficient_mJ_per_K2_per_mol_of_atoms": 0.29, "density_g_per_cm3": 6.12, "volume_Å3_per_atom": 10.61, "magnetic_order": "ferromagnetic", "kind_of_order_is_decided_in_this_method": true, "net_moment_μB_per_formula_unit": 1.0, "dimensions_of_bonding": 3, "is_polar": false, "nearest_neighbours_Å": {"Ni–O": 1.93, "Y–O": 2.25}, "neighbours": {"Y": "8 O at 2.25 to 2.58 Å [1 more O at 3.06 Å]", "Ni": "6 O (2 at 1.93, 2 at 1.94 and 2 at 2.00 Å) [NiO₆ octahedron]", "O1": "2 Ni at 1.93 Å (147° apart) and 2 Y at 2.25 and 2.28 Å", "O2": "2 Ni at 1.94 and 2.00 Å (148° apart) and 3 Y (1 at 2.29, 1 at 2.45 and 1 at 2.58 Å)"}, "shortest_distances_of_other_pairs_Å": {"Y–Ni": 3.0, "Y–Y": 3.66, "Ni–Ni": 3.7}, "lowest_mixture_of_other_formulas": [{"formula": "Ni7O8", "space_group": "Fm-3m", "share_of_atoms": 0.429, "formation_energy_eV_per_atom": -1.166, "structure_is_from": "our own calculations"}, {"formula": "Y2O2(O2)", "space_group": "C2/m", "share_of_atoms": 0.429, "formation_energy_eV_per_atom": -3.329, "structure_is_by_analogy": true}, {"formula": "Y2O3", "space_group": "Ia-3", "share_of_atoms": 0.143, "formation_energy_eV_per_atom": -3.96, "structure_is_from": "the Materials Project"}], "energy_above_that_mixture_meV_per_atom": -16}, "notes_on_the_results": {"notes": ["A learned potential took the relaxation's first steps, and DFT finished it. Its relaxation looked for no distortion of lower symmetry, except any that an order of spins or orbitals brings. A separate calculation of its harmonic phonons, in the same method, gave an imaginary mode. That may mean that the crystal would distort at 0 K, but in a metal or a magnet it can also be only an error of that calculation. These values are for the structure as given.", "Through its 8 O, Y shares faces with 2 Ni, edges with 4 Y and 4 Ni, and corners with 6 Y and 2 Ni. Through its 6 O, Ni shares faces with 2 Y, edges with 4 Y, and corners with 2 Y and 6 Ni (Ni–O–Ni 147 to 148°).", "Another structure of this formula, one built by analogy with a form of PrNiO₃, in space group R-3c, lies 47 meV per atom above the crystal.", "The relaxed crystal is itself among the listed phases, one from the Materials Project, and the Materials Project or the COD lists a sample in its space group.", "Occupations of the d shells' natural orbitals, out of 1 for each spin, with U = 2.4 eV on Ni: Ni, majority 1.00 × 2, 0.99, 0.88, 0.80 and minority 1.00, 0.99 × 2, 0.28, 0.24.", "The electrons with a U may settle in several states, and this is the lowest that a search found in this cell.", "It has no gap, as the valence and conduction bands overlap, by at least 0.24 eV.", "The crystal comes out as a metal with its U, which suits insulators: a U favours moments, and an order of charges or orbitals that would open a gap can be missed."]}, "run_times": {"relaxation_and_ground_state": ["r²SCAN+U single point, 11 runs (20 atoms): from 6 s (24 k-points, spin-polarised, light settings) to 34 s (54 k-points, spin-polarised) on 4 vCPUs, summing to 3.0 min.", "r²SCAN+U single point, 22 runs (spin-polarised): from 7 s (20 atoms, 144 k-points, light settings) to 2.2 min (40 atoms, 200 k-points) on 16 vCPUs, summing to 13 min.", "r²SCAN+U search for the lowest filling of the orbitals, 4 runs (20 atoms, 18 k-points, spin-polarised, light settings): 10 to 41 s each on 4 vCPUs, summing to 1.9 min.", "r²SCAN+U relaxation, 2 runs (20 atoms, spin-polarised): 80 s (200 k-points, 5 steps) and 87 s (96 k-points, 7 steps) on 4 vCPUs (Intel Xeon 6975P-C).", "r²SCAN+U relaxation (20 atoms, 420 k-points, spin-polarised, 5 steps): 5 s on one H100 GPU.", "r²SCAN+U relaxation, 5 runs (spin-polarised): from 25 s (20 atoms, 96 k-points, 7 steps) to 4.7 min (40 atoms, 200 k-points, 6 steps) on 16 vCPUs (AMD EPYC), summing to 10 min.", "r²SCAN+U single point, 2 runs (20 atoms, 48 k-points, spin-polarised): 19 to 25 s each on 4 vCPUs (AMD EPYC).", "r²SCAN+U relaxation (20 atoms, 200 k-points, spin-polarised, 8 steps): 39 s on 16 vCPUs (AMD EPYC).", "r²SCAN+U single point with band energies (20 atoms, 420 k-points, bands at 205 k-points, spin-polarised): 80 s on 16 vCPUs (Intel Xeon).", "r²SCAN+U single point with band energies, 3 runs (20 atoms, 420 k-points, spin-polarised): from 44 s (bands at 55 k-points) to 2.6 min (bands at 96 k-points) on 4 vCPUs, summing to 4.8 min.", "Together these used 7.7 vCPU-hours and 5 s of an H100."]}}